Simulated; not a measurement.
{"formula": "CuAlO2", "space_group": "P6_3/mmc", "property": "point defect", "of": {"defect": "Cr on Cu's site"}, "method": {"name": "HSE06 supercell at one k-point, with the atoms held where r²SCAN left them after a search in PBEsol, and corrected for its size", "program": "VASP 6.6.1, with our DFT code for the band gap and the permittivities, and pydefect 0.10.1 for the correction", "known_error": "Twelve levels of V to Ni in five semiconductors, none an oxide or halide, lay 0.2 eV too near the valence band on average and up to 0.75."}, "notes": ["Charges from +3 to −1 were calculated, in a supercell of 96 atoms whose images lie 9.9 Å apart. There, at one mean-value k-point, away from Γ, VASP relaxed 27 defect structures with PBEsol, and then, with r²SCAN, the best at each charge that the defect held. A relaxation stops, often at its first step in the second functional, once it is predicted to gain under 4 meV more in the first or 8 meV in the second, and that gain is counted. One that runs out of steps may have up to 50 meV left. The size correction (after Kumagai and Oba) uses a static permittivity of 6.7 to 10.2 by axis.", "VASP then ran HSE06 on four of the defect's structures and on the perfect cell, with the atoms held. Those are the states that were stable in r²SCAN or might become so, with any other spin that lay lowest in PBEsol but that neither of the two could hold, and the hybrid hasn't tested any other charge. The valence-band top is the perfect cell's highest level, moved by r²SCAN's step from its k-point to the true top, and the gap of 3.5 eV is HSE06's by our DFT code.", "Only the nearest neighbours are listed, so longer bonds may be left out.", "The remaining notes are on the crystal's structure and ground state.", "r²SCAN puts Cu's and Ag's filled d levels too high, so such a compound's gap is typically 0.8 to 1.5 eV too narrow, and can close."], "caution": "Some of these results are doubtful; see the notes after them.", "values": {"host_band_gap_eV": 3.49, "stable_charges": [1, 0, -1], "transition_levels": [{"charges": "+1/0", "above_valence_band_eV": 1.24, "below_conduction_band_eV": 2.25}, {"charges": "0/-1", "above_valence_band_eV": 3.23, "below_conduction_band_eV": 0.26}]}, "structure": {"cell": {"a": 2.845, "c": 11.295}, "sites": [["Cu", "2c", "1/3", "2/3", 0.25], ["Al", "2a", 0, 0, 0], ["O", "4f", "1/3", "2/3", 0.0853]], "relaxed_in": "r²SCAN", "starting_structure": "a measured one from the Crystallography Open Database"}, "ground_state": {"method": "r²SCAN", "program": "our DFT code", "energy_above_hull_meV_per_atom": 0, "magnetic_order": "none"}, "notes_on_the_results": {"notes": ["As the Fermi level rises through the gap, the defect's charge goes from +1 to 0, then −1. (+1/0) lies 1.24 eV above the valence-band top and 2.25 eV below the conduction-band bottom. (0/−1) lies 3.23 eV above the valence-band top and 0.26 eV below the conduction-band bottom.", "Counting from the valence-band top, the study from r²SCAN's energies, in the same gap, has (+1/0) at 1.44 eV; (0/−1) at 3.17 eV.", "At a charge of +1, with four unpaired electrons and 97% of the atoms' spin on one Cr, it has 2 O at 1.92 Å, where Cu had 2 O at 1.86 Å. At a charge of 0, with five unpaired electrons and 87% of the atoms' spin on one Cr, it has 2 O at 1.94 Å, where Cu had 2 O at 1.86 Å. At a charge of −1, with four unpaired electrons and 97% of the atoms' spin on one Cr, it has 2 O at 1.95 Å, where Cu had 2 O at 1.86 Å.", "In HSE06 some of the charge is in a band at a charge of +3, so that state is left out.", "At a charge of +3, +1 and −1 at least one starting structure didn't settle, or rearranged the whole cell, and is left out. Where Cr has a partly filled d or f shell, its levels are less sure, since its structures and spins come from semilocal functionals, and a hybrid too can misplace such a shell.", "HSE06 often makes so wide a gap too narrow, by a few tenths of an eV or, in the widest, by over 2 eV, so levels may lie further from one edge or both than is given, and one just inside the true gap may be missed."]}, "run_times": {"this_property": ["Our DFT code, r²SCAN single point (8 atoms, 128 k-points): 3 s on 4 vCPUs (AMD EPYC 9R45).", "Our DFT code, HSE06 single point with band energies (8 atoms, 128 k-points, bands at 4 k-points): 19 s on 16 vCPUs (Intel Xeon).", "Our DFT code, r²SCAN single point with band energies (8 atoms, 300 k-points, bands at 4 k-points): 5 s on 4 vCPUs (Intel Xeon 6975P-C).", "Our DFT code, r²SCAN DFPT Γ-point phonons, permittivity and Born charges with their ground state (8 atoms, 300 k-points, further k-points of its own for the field's response): 28 s on 4 vCPUs (AMD EPYC 9R45).", "pydefect, finite-size charge corrections, 25 runs: 2 to 4 s each on 4 vCPUs (AMD EPYC), summing to 68 s.", "Its runs, timed or not, include those on the perfect crystal, and the semilocal search for the defect's structures."]}}